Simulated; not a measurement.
{"formula": "Na2MgH4", "space_group": "I4_1/acd", "property": "spin–orbit splittings at the band edges", "method": {"name": "r²SCAN with spin–orbit coupling", "program": "dft", "known_error": "In our tests on 11 semiconductors with no atom heavier than tellurium, r²SCAN's split-off energies were typically 5% under the measured ones (in Carrier and Wei, arXiv:cond-mat/0403409), while its gaps are usually too narrow, and its spin splittings have had only one test against measurement (Sakano et al., arXiv:1205.3005)."}, "notes": ["The bands, and so the gap, were made self-consistent with spin–orbit coupling, with no atom moved.", "The crystal has an inversion, which with time reversal keeps every level twofold, so no band's spins are split.", "Coordinates of k are in the reciprocal axes of the conventional cell.", "The remaining notes are on the crystal's structure and ground state.", "The gap in r²SCAN is typically 20 to 30% too narrow, by our tests."], "structure": {"origin_choice": 2, "cell": {"a": 5.261, "c": 24.54}, "sites": [["Na", "16d", 0, 0.25, 0.0492], ["Mg", "8a", 0, 0.25, 0.375], ["H", "16d", 0, 0.25, 0.2935], ["H", "16f", 0.1938, 0.4438, 0.125]], "relaxed_in": "r²SCAN", "starting_structure": "a calculated one from the Alexandria database"}, "values": {"r²SCAN_gap_without_the_coupling_eV": 4.11, "r²SCAN_gap_with_the_coupling_eV": 4.11, "valence_top_at": "near k = (0.31, 0.31, 0)", "conduction_bottom_at": "near k = (0.44, 0.44, 0)", "valence_spin_splitting_meV": 0, "valence_spin_splitting_coefficient_α_eV_Å": 0, "conduction_spin_splitting_meV": 0, "conduction_spin_splitting_coefficient_α_eV_Å": 0}, "ground_state": {"method": "r²SCAN", "program": "dft", "energy_above_hull_meV_per_atom": 9, "magnetic_order": "none"}, "notes_on_the_results": {"notes": ["Without the coupling, neither edge is a threefold level that lies clear of the other bands, so no split-off energy is given."]}, "run_times": {"this_property": ["r²SCAN+SOC single point with band energies (28 atoms, 25 k-points, with a search for the band edges over many further k-points): 6 s on 16 vCPUs (AMD EPYC)."]}}